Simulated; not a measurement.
{"formula": "Nb6VSn", "space_group": "Pm-3", "property": "magnetic moments under pressure", "method": {"name": "r²SCAN, from cells of slightly less and more volume with the shape and atoms relaxed, at 0 K", "program": "dft", "known_error": "In our tests of r²SCAN on three strongly magnetic metals, the net moment's fall with pressure was within 12% of the measured one in two of them, but three times too small in YFe₂, and in 29 crystals whose d ln m/d ln V was 1 or more, another meta-GGA found no magnetic order in half, and typically differed by a factor of two in the rest."}, "notes": ["The values leave out spin–orbit coupling.", "The remaining notes are on the crystal's structure and ground state.", "r²SCAN can give a metal moments that are too large, or that the real one lacks, and can choose the wrong order."], "values": {"log_moment_slope_with_log_volume": 4.33, "hydrostatic_bulk_modulus_GPa": 170}, "structure": {"cell": {"a": 5.237}, "sites": [["Nb", "6f", 0.2401, 0, 0.5], ["V", "1a", 0, 0, 0], ["Sn", "1b", 0.5, 0.5, 0.5]], "relaxed_in": "r²SCAN", "starting_structure": "a calculated one from the Alexandria database"}, "ground_state": {"method": "r²SCAN", "program": "dft", "energy_above_hull_meV_per_atom": 6, "magnetic_order": "ferromagnetic"}, "notes_on_the_results": {"notes": ["With 2% less and more volume (steps of 0.02 in ln V), and the shape and atoms relaxed, in the same magnetic order, the pressure changes by +3.55 and −3.27 GPa, which is a bulk modulus of 170 GPa.", "The integral of the spin density's size, which is 0.27 μB per atom, changes by −8.55% when squeezed and by +8.77% when stretched, so d ln m/d ln V is 4.33. The net moment changes by −0.027 and +0.022 μB per formula unit."]}, "run_times": {"this_property": ["r²SCAN relaxation in a fixed cell, 3 runs (8 atoms, 686 k-points, spin-polarised, 3 steps): 12 to 15 s each on 16 vCPUs (AMD EPYC), summing to 40 s."]}}